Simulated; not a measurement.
{"material": "Si₀.₃₇₅Ge₀.₆₂₅/Si₀.₅Ge₀.₅ on Si₀.₅Ge₀.₅(001)", "family": "junctions of silicon, germanium and tin", "design": {"substrate": "Si0.5Ge0.5", "face": "001", "first": "Si0.375Ge0.625", "second": "Si0.5Ge0.5"}, "junction": "Si₀.₃₇₅Ge₀.₆₂₅/Si₀.₅Ge₀.₅ on Si₀.₅Ge₀.₅(001)", "substrate": "Si0.5Ge0.5", "face": "001", "method": "VASP. Each layer is strained to the substrate's lattice and relaxed in r²SCAN+rVV10. Its band edges are HSE06's, plus the shift that spin–orbit coupling gives the valence edge in r²SCAN. A superlattice of the two, relaxed in r²SCAN, lines them up. An alloy's conduction edge is the centre of its lowest unfolded valley. Its valence edge comes from the centre of its cell's three top levels, split again by the standard three-band formula, with its parents' calculated splitting under this strain and the cell's own strength of spin–orbit coupling.", "check_against_measurements": {"summary": "Against 19 measured junctions on (001), the barrier for holes missed by 0.10 eV on average, which passed narrowly. Most were measured by only one laboratory each, 17 have pure silicon as one side, and only three differ in tin, by up to 10%. The four barriers for electrons all join silicon to alloys with at most 35% germanium, so those in germanium-rich or tin alloys are unchecked, as are junctions of germanium with its tin alloys, the (110) face and the gaps.", "properties": {"barrier for holes": {"bar": "met", "least_change_taken_as_resolved": "0.2 eV"}, "barrier for electrons": {"bar": "missed, with only four measured junctions against the six needed, though those were 0.05 eV off on average", "least_change_taken_as_resolved": "0.2 eV"}}}, "limits": "The atoms are at rest and the interfaces abrupt. Each layer is taken as coherent and uniform, whether or not it could be grown so. This method's gaps are mostly too small, by up to about 0.3 eV in cubic III–V compounds, 0.5 in cubic II–VI ones and 0.9 in ZnO, so it can close a narrow gap that is really open. Against the centre of the top levels in cells of 256 atoms, in r²SCAN without spin–orbit coupling, an alloy's valence edge was mostly within 0.04 eV, but up to 0.12 too low in alloys of very unlike anions, whose highest, partly localised level lay up to 0.18 above it. The small cell also mixes the valleys, so the conduction edge can lie 0.3 eV above the cell's lowest level, and is then uncertain by about 0.1.", "definition": "A barrier is the step in energy that a carrier meets in passing from the first layer into the second, as the mean of the superlattice's two interfaces. For electrons it is the second layer's conduction edge less the first's, and for holes the first layer's valence edge less the second's.", "barriers_eV": {"HSE06": {"electrons": -0.102, "holes": 0.124}, "HSE06 with spin–orbit coupling": {"electrons": -0.102, "holes": 0.134}}, "alignment_as_calculated": "of type II, with electrons in the second layer and holes in the first, whose edges lie 0.83 eV apart, though its smaller barrier is near enough to zero for the method's error to change the type", "first_layer": {"material": "Si0.375Ge0.625", "cell": "one special quasirandom structure of 32 atoms", "unstrained_a_by_Vegards_law_A": 5.568, "mean_strain_in_plane_percent": -0.48, "strain_along_growth_axis_percent": 0.1, "mean_tensile_stress_in_plane_GPa": -0.6, "mean_bond_lengths_A": {"Ge–Ge": 2.434, "Si–Ge": 2.393, "Si–Si": 2.361}, "band_gap_eV": {"HSE06": 1.005, "HSE06 with spin–orbit coupling": 0.936}, "HSE06_valleys_above_conduction_edge_eV": {"Δ": [0.0, 0.0, 0.02], "X": [0.12, 0.11, 0.11], "L": [0.3, 0.26, 0.3, 0.31], "Γ": [1.15]}, "splitting_of_top_two_valence_bands_from_its_parents_under_this_strain_eV": 0.042, "small_cells_own_highest_level_above_the_valence_edge_eV": 0.0, "structure_before_relaxing": {"cell_A": [[7.836, 0.0, 0.0], [0.0, 7.836, 0.0], [0.0, 0.0, 11.187]], "symbols": ["Si", "Ge", "Ge", "Ge", "Ge", "Ge", "Si", "Ge", "Si", "Ge", "Si", "Ge", "Ge", "Ge", "Ge", "Ge", "Si", "Si", "Si", "Ge", "Ge", "Ge", "Ge", "Si", "Si", "Ge", "Ge", "Si", "Ge", "Si", "Ge", "Si"], "positions_A": [[0.0, 0.0, 0.699], [1.959, 0.0, 2.098], [1.959, 1.959, 3.496], [0.0, 1.959, 4.894], [0.0, 0.0, 6.293], [1.959, 0.0, 7.691], [1.959, 1.959, 9.089], [0.0, 1.959, 10.488], [0.0, 3.918, 0.699], [1.959, 3.918, 2.098], [1.959, 5.877, 3.496], [0.0, 5.877, 4.894], [0.0, 3.918, 6.293], [1.959, 3.918, 7.691], [1.959, 5.877, 9.089], [0.0, 5.877, 10.488], [3.918, 0.0, 0.699], [5.877, 0.0, 2.098], [5.877, 1.959, 3.496], [3.918, 1.959, 4.894], [3.918, 0.0, 6.293], [5.877, 0.0, 7.691], [5.877, 1.959, 9.089], [3.918, 1.959, 10.488], [3.918, 3.918, 0.699], [5.877, 3.918, 2.098], [5.877, 5.877, 3.496], [3.918, 5.877, 4.894], [3.918, 3.918, 6.293], [5.877, 3.918, 7.691], [5.877, 5.877, 9.089], [3.918, 5.877, 10.488]]}, "structure_after_relaxing": {"cell_A": [[7.836, 0.0, 0.0], [0.0, 7.836, 0.0], [0.0, 0.0, 11.148]], "symbols": ["Si", "Ge", "Ge", "Ge", "Ge", "Ge", "Si", "Ge", "Si", "Ge", "Si", "Ge", "Ge", "Ge", "Ge", "Ge", "Si", "Si", "Si", "Ge", "Ge", "Ge", "Ge", "Si", "Si", "Ge", "Ge", "Si", "Ge", "Si", "Ge", "Si"], "positions_A": [[-0.025, 0.001, 0.723], [1.97, -0.03, 2.063], [1.962, 1.964, 3.459], [-0.035, 1.96, 4.843], [0.005, 0.003, 6.277], [1.972, 0.028, 7.7], [1.99, 1.957, 9.104], [0.023, 1.959, 10.479], [0.003, 3.918, 0.708], [1.97, 3.95, 2.061], [1.988, 5.873, 3.48], [0.024, 5.875, 4.85], [-0.026, 3.915, 6.295], [1.971, 3.892, 7.699], [1.985, 5.881, 9.11], [-0.013, 5.878, 10.502], [3.943, 0.004, 0.677], [5.867, 0.024, 2.057], [5.872, 1.934, 3.431], [3.952, 1.959, 4.842], [3.913, -0.024, 6.24], [5.864, -0.008, 7.676], [5.846, 1.986, 9.075], [3.898, 1.96, 10.478], [3.915, 3.915, 0.662], [5.867, 3.892, 2.056], [5.848, 5.903, 3.454], [3.897, 5.875, 4.847], [3.944, 3.941, 6.258], [5.865, 3.925, 7.676], [5.849, 5.849, 9.081], [3.929, 5.877, 10.5]]}}, "second_layer": {"material": "Si0.5Ge0.5", "cell": "one special quasirandom structure of 32 atoms", "unstrained_a_by_Vegards_law_A": 5.541, "mean_strain_in_plane_percent": 0.0, "strain_along_growth_axis_percent": -0.26, "mean_tensile_stress_in_plane_GPa": 0.2, "mean_bond_lengths_A": {"Ge–Ge": 2.439, "Si–Ge": 2.396, "Si–Si": 2.359}, "band_gap_eV": {"HSE06": 1.027, "HSE06 with spin–orbit coupling": 0.968}, "HSE06_valleys_above_conduction_edge_eV": {"Δ": [0.06, 0.06, 0.0], "X": [0.2, 0.2, 0.13], "L": [0.46, 0.46, 0.46, 0.46], "Γ": [1.49]}, "splitting_of_top_two_valence_bands_from_its_parents_under_this_strain_eV": 0.0, "small_cells_own_highest_level_above_the_valence_edge_eV": 0.003, "structure_before_relaxing": {"cell_A": [[7.836, 0.0, 0.0], [0.0, 7.836, 0.0], [0.0, 0.0, 11.082]], "symbols": ["Ge", "Si", "Ge", "Ge", "Ge", "Ge", "Si", "Ge", "Si", "Si", "Si", "Ge", "Si", "Ge", "Ge", "Ge", "Ge", "Si", "Si", "Si", "Ge", "Ge", "Ge", "Si", "Si", "Si", "Ge", "Si", "Si", "Ge", "Si", "Si"], "positions_A": [[0.0, 0.0, 0.693], [1.959, 0.0, 2.078], [1.959, 1.959, 3.463], [0.0, 1.959, 4.848], [0.0, 0.0, 6.234], [1.959, 0.0, 7.619], [1.959, 1.959, 9.004], [0.0, 1.959, 10.389], [0.0, 3.918, 0.693], [1.959, 3.918, 2.078], [1.959, 5.877, 3.463], [0.0, 5.877, 4.848], [0.0, 3.918, 6.234], [1.959, 3.918, 7.619], [1.959, 5.877, 9.004], [0.0, 5.877, 10.389], [3.918, 0.0, 0.693], [5.877, 0.0, 2.078], [5.877, 1.959, 3.463], [3.918, 1.959, 4.848], [3.918, 0.0, 6.234], [5.877, 0.0, 7.619], [5.877, 1.959, 9.004], [3.918, 1.959, 10.389], [3.918, 3.918, 0.693], [5.877, 3.918, 2.078], [5.877, 5.877, 3.463], [3.918, 5.877, 4.848], [3.918, 3.918, 6.234], [5.877, 3.918, 7.619], [5.877, 5.877, 9.004], [3.918, 5.877, 10.389]]}, "structure_after_relaxing": {"cell_A": [[7.836, 0.0, 0.0], [0.0, 7.836, 0.0], [0.0, 0.0, 11.053]], "symbols": ["Ge", "Si", "Ge", "Ge", "Ge", "Ge", "Si", "Ge", "Si", "Si", "Si", "Ge", "Si", "Ge", "Ge", "Ge", "Ge", "Si", "Si", "Si", "Ge", "Ge", "Ge", "Si", "Si", "Si", "Ge", "Si", "Si", "Ge", "Si", "Si"], "positions_A": [[0.0, -0.0, 0.748], [1.976, -0.028, 2.099], [1.989, 1.974, 3.428], [-0.031, 1.99, 4.814], [-0.0, 0.0, 6.221], [1.977, 0.031, 7.628], [1.989, 1.977, 9.006], [0.031, 1.989, 10.385], [0.0, 3.918, 0.743], [1.973, 3.946, 2.046], [1.99, 5.862, 3.428], [0.031, 5.846, 4.814], [-0.0, 3.918, 6.218], [1.974, 3.888, 7.569], [1.989, 5.86, 9.006], [-0.031, 5.847, 10.385], [3.918, 0.0, 0.689], [5.86, 0.028, 2.099], [5.847, 1.974, 3.428], [3.946, 1.989, 4.813], [3.918, -0.0, 6.162], [5.859, -0.031, 7.628], [5.848, 1.976, 9.006], [3.89, 1.989, 10.383], [3.918, 3.918, 0.689], [5.863, 3.89, 2.046], [5.847, 5.862, 3.428], [3.89, 5.847, 4.813], [3.918, 3.918, 6.164], [5.862, 3.948, 7.569], [5.847, 5.859, 9.006], [3.946, 5.847, 10.383]]}}, "superlattice_before_relaxing": {"cell_A": [[7.836, 0.0, 0.0], [0.0, 7.836, 0.0], [0.0, 0.0, 33.301]], "symbols": ["Si", "Ge", "Ge", "Ge", "Ge", "Ge", "Si", "Ge", "Si", "Ge", "Si", "Ge", "Ge", "Ge", "Ge", "Ge", "Si", "Si", "Si", "Ge", "Ge", "Ge", "Ge", "Si", "Si", "Ge", "Ge", "Si", "Ge", "Si", "Ge", "Si", "Si", "Ge", "Ge", "Ge", "Si", "Ge", "Si", "Ge", "Si", "Si", "Si", "Ge", "Si", "Ge", "Ge", "Si", "Ge", "Si", "Ge", "Ge", "Ge", "Ge", "Si", "Ge", "Si", "Si", "Si", "Ge", "Si", "Ge", "Ge", "Ge", "Ge", "Si", "Si", "Si", "Ge", "Ge", "Ge", "Si", "Si", "Si", "Ge", "Si", "Si", "Ge", "Si", "Si", "Ge", "Si", "Ge", "Ge", "Si", "Si", "Si", "Ge", "Ge", "Si", "Si", "Si", "Si", "Si", "Ge", "Si"], "positions_A": [[7.812, 0.001, 0.723], [1.97, 7.806, 2.063], [1.962, 1.964, 3.459], [7.801, 1.96, 4.843], [0.005, 0.003, 6.277], [1.972, 0.028, 7.7], [1.99, 1.957, 9.104], [0.023, 1.959, 10.479], [0.003, 3.918, 0.708], [1.97, 3.95, 2.061], [1.988, 5.873, 3.48], [0.024, 5.875, 4.85], [7.81, 3.915, 6.295], [1.971, 3.892, 7.699], [1.985, 5.881, 9.11], [7.823, 5.878, 10.502], [3.943, 0.004, 0.677], [5.867, 0.024, 2.057], [5.872, 1.934, 3.431], [3.952, 1.959, 4.842], [3.913, 7.812, 6.24], [5.864, 7.828, 7.676], [5.846, 1.986, 9.075], [3.898, 1.96, 10.478], [3.915, 3.915, 0.662], [5.867, 3.892, 2.056], [5.848, 5.903, 3.454], [3.897, 5.875, 4.847], [3.944, 3.941, 6.258], [5.865, 3.925, 7.676], [5.849, 5.849, 9.081], [3.929, 5.877, 10.5], [7.812, 0.001, 11.871], [1.97, 7.806, 13.21], [1.962, 1.964, 14.606], [7.801, 1.96, 15.991], [0.003, 3.918, 11.856], [1.97, 3.95, 13.209], [1.988, 5.873, 14.628], [0.024, 5.875, 15.998], [3.943, 0.004, 11.825], [5.867, 0.024, 13.205], [5.872, 1.934, 14.579], [3.952, 1.959, 15.99], [3.915, 3.915, 11.809], [5.867, 3.892, 13.204], [5.848, 5.903, 14.601], [3.897, 5.875, 15.995], [0.0, 7.836, 17.47], [1.976, 7.808, 18.821], [1.989, 1.974, 20.149], [7.806, 1.99, 21.536], [7.836, 0.0, 22.942], [1.977, 0.031, 24.35], [1.989, 1.977, 25.727], [0.031, 1.989, 27.106], [0.0, 3.918, 17.464], [1.973, 3.946, 18.767], [1.99, 5.862, 20.149], [0.031, 5.846, 21.536], [0.0, 3.918, 22.939], [1.974, 3.888, 24.29], [1.989, 5.86, 25.728], [7.805, 5.847, 27.106], [3.918, 0.0, 17.41], [5.86, 0.028, 18.82], [5.847, 1.974, 20.149], [3.946, 1.989, 21.535], [3.918, 0.0, 22.883], [5.859, 7.806, 24.35], [5.848, 1.976, 25.728], [3.89, 1.989, 27.104], [3.918, 3.918, 17.411], [5.863, 3.89, 18.767], [5.847, 5.862, 20.149], [3.89, 5.847, 21.535], [3.918, 3.918, 22.886], [5.862, 3.948, 24.291], [5.847, 5.859, 25.727], [3.946, 5.847, 27.104], [0.0, 7.836, 28.522], [1.976, 7.808, 29.873], [1.989, 1.974, 31.202], [7.806, 1.99, 32.589], [0.0, 3.918, 28.517], [1.973, 3.946, 29.82], [1.99, 5.862, 31.202], [0.031, 5.846, 32.589], [3.918, 0.0, 28.463], [5.86, 0.028, 29.873], [5.847, 1.974, 31.202], [3.946, 1.989, 32.587], [3.918, 3.918, 28.463], [5.863, 3.89, 29.82], [5.847, 5.862, 31.202], [3.89, 5.847, 32.587]]}, "superlattice_after_relaxing": {"cell_A": [[7.836, 0.0, 0.0], [0.0, 7.836, 0.0], [0.0, 0.0, 33.301]], "symbols": ["Si", "Ge", "Ge", "Ge", "Ge", "Ge", "Si", "Ge", "Si", "Ge", "Si", "Ge", "Ge", "Ge", "Ge", "Ge", "Si", "Si", "Si", "Ge", "Ge", "Ge", "Ge", "Si", "Si", "Ge", "Ge", "Si", "Ge", "Si", "Ge", "Si", "Si", "Ge", "Ge", "Ge", "Si", "Ge", "Si", "Ge", "Si", "Si", "Si", "Ge", "Si", "Ge", "Ge", "Si", "Ge", "Si", "Ge", "Ge", "Ge", "Ge", "Si", "Ge", "Si", "Si", "Si", "Ge", "Si", "Ge", "Ge", "Ge", "Ge", "Si", "Si", "Si", "Ge", "Ge", "Ge", "Si", "Si", "Si", "Ge", "Si", "Si", "Ge", "Si", "Si", "Ge", "Si", "Ge", "Ge", "Si", "Si", "Si", "Ge", "Ge", "Si", "Si", "Si", "Si", "Si", "Ge", "Si"], "positions_A": [[7.813, -0.008, 0.697], [1.97, 7.809, 2.042], [1.962, 1.965, 3.442], [7.798, 1.96, 4.828], [0.006, 0.004, 6.269], [1.973, 0.029, 7.697], [1.99, 1.955, 9.106], [0.024, 1.958, 10.485], [-0.001, 3.927, 0.678], [1.971, 3.946, 2.032], [1.989, 5.871, 3.458], [0.028, 5.875, 4.84], [7.81, 3.913, 6.287], [1.972, 3.89, 7.697], [1.985, 5.882, 9.113], [7.821, 5.879, 10.509], [3.943, -0.001, 0.653], [5.868, 0.012, 2.035], [5.874, 1.934, 3.403], [3.955, 1.96, 4.824], [3.912, 7.813, 6.231], [5.864, 7.827, 7.67], [5.846, 1.985, 9.075], [3.897, 1.959, 10.484], [3.921, 3.921, 0.635], [5.868, 3.906, 2.037], [5.849, 5.904, 3.45], [3.894, 5.875, 4.837], [3.944, 3.94, 6.25], [5.864, 3.925, 7.672], [5.848, 5.849, 9.082], [3.931, 5.878, 10.507], [7.81, 0.002, 11.885], [1.97, 7.803, 13.225], [1.962, 1.962, 14.621], [7.809, 1.977, 16.022], [0.004, 3.917, 11.865], [1.971, 3.951, 13.223], [1.988, 5.873, 14.65], [0.015, 5.858, 16.017], [3.945, 0.005, 11.837], [5.866, 0.029, 13.226], [5.872, 1.938, 14.61], [3.944, 1.977, 16.021], [3.915, 3.914, 11.818], [5.867, 3.886, 13.213], [5.847, 5.897, 14.61], [3.905, 5.859, 16.015], [-0.002, 7.833, 17.453], [1.97, 7.814, 18.812], [1.988, 1.979, 20.138], [7.801, 1.992, 21.522], [7.837, 0.003, 22.937], [1.977, 0.033, 24.35], [1.991, 1.979, 25.732], [0.033, 1.993, 27.115], [-0.007, 3.919, 17.423], [1.968, 3.94, 18.737], [1.983, 5.858, 20.129], [0.036, 5.844, 21.535], [-0.0, 3.915, 22.936], [1.975, 3.885, 24.288], [1.989, 5.858, 25.731], [7.805, 5.843, 27.115], [3.918, -0.03, 17.419], [5.865, 0.011, 18.814], [5.846, 1.977, 20.122], [3.949, 1.991, 21.519], [3.917, 0.001, 22.874], [5.858, 7.805, 24.349], [5.847, 1.978, 25.733], [3.889, 1.993, 27.113], [3.924, 3.945, 17.392], [5.866, 3.908, 18.748], [5.853, 5.86, 20.155], [3.884, 5.845, 21.522], [3.917, 3.918, 22.878], [5.861, 3.949, 24.288], [5.846, 5.857, 25.732], [3.946, 5.844, 27.114], [0.001, 7.837, 28.527], [1.977, 7.805, 29.876], [1.99, 1.96, 31.215], [7.814, 1.958, 32.617], [0.002, 3.918, 28.537], [1.974, 3.95, 29.852], [1.992, 5.877, 31.23], [0.015, 5.88, 32.601], [3.918, 0.001, 28.467], [5.86, 0.034, 29.875], [5.847, 1.965, 31.227], [3.939, 1.959, 32.614], [3.916, 3.917, 28.483], [5.862, 3.885, 29.841], [5.845, 5.872, 31.199], [3.908, 5.878, 32.61]]}, "run_times": ["r²SCAN+rVV10 relaxation of a strained layer in VASP, 2 runs (32 atoms): 937 to 1,374 s each on 16 vCPUs (AMD EPYC).", "r²SCAN and HSE06 levels of a strained layer in VASP, 2 runs (32 atoms): 923 to 2,267 s each on 16 vCPUs (AMD EPYC).", "r²SCAN levels of a strained layer, without and with spin–orbit coupling, in VASP, 2 runs (32 atoms): 756 to 814 s each on 16 vCPUs (AMD EPYC).", "r²SCAN relaxation of the superlattice in VASP (96 atoms): 770 s on 60 vCPUs (AMD EPYC)."]}